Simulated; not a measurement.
{"formula": "FeTiV4O12", "space_group": "C2", "property": "magnetic ground state among collinear orders", "method": {"name": "r²SCAN+U (U = 2.5 eV on Fe, 1.4 eV on Ti and 1 eV on V)", "program": "dft", "known_error": "On oxides and halides with a U in our tests, it told rightly whether a magnet has a net moment or is an antiferromagnet in 158 of 184, missed measured ordered moments by 0.3 μB on average, and gave an order to 10 of 11 that really have none. Its competing phases and elements may have used any of our builds. Put on one zero, their energies agreed within 0.13 meV per atom in nine of ten, but about one magnetic run in fifty ended in another state."}, "notes": ["The moments are spins alone, and a site's is that within a sphere whose radius is about 0.4 of its atom's shortest bond.", "A label such as V2 counts that element's sites, in the structure's order.", "In our tests on oxides, the gap in r²SCAN with a U missed measured ones by 0.5 eV on average, and was about as often too wide as too narrow."], "caution": "Some of these results are doubtful; see the notes after them.", "structure": {"cell": {"a": 10.502, "b": 8.936, "c": 5.529, "beta": 108.79}, "sites": [["Fe", "2a", 0, -0.0052, 0], ["Ti", "2b", 0, 0.1675, 0.5], ["V", "4c", 0.2166, 0.6889, 0.0477], ["V", "4c", 0.2191, 0.4819, 0.5706], ["O", "4c", 0.1027, 0.0229, 0.3898], ["O", "4c", 0.1105, 0.165, 0.8641], ["O", "4c", 0.127, 0.3262, 0.468], ["O", "4c", 0.1504, 0.6238, 0.7399], ["O", "4c", 0.1614, 0.5897, 0.2529], ["O", "4c", 0.1823, 0.8766, 0.0723]], "relaxed_in": "r²SCAN+U (U = 2.5 eV on Fe, 1.4 eV on Ti and 1 eV on V)", "starting_structure": "a calculated one from the Alexandria database"}, "values": {"magnetic_order": "antiferromagnetic", "kind_of_order_is_decided_in_this_method": false, "net_moment_μB_per_formula_unit": 0.0, "site_moments_μB": {"Fe": [3.46, -3.46], "V2": [0.7, -0.7], "O3": [0.07, -0.07]}, "list_of_orders": [{"order": "the ground state's order (spins opposed in none of the Fe–V2 pairs at 3.14 Å, all of the V2–V2 pairs at 4.41 Å and all at 4.62 Å)", "energy_meV_per_magnetic_atom": -0.4}, {"order": "spins opposed in none of the Fe–V2 pairs at 3.14 Å, none of the V2–V2 pairs at 4.41 Å and all at 4.62 Å", "energy_meV_per_magnetic_atom": -0.3}, {"order": "spins opposed in none of the Fe–V2 pairs at 3.14 Å, all of the V2–V2 pairs at 4.41 Å and half at 4.62 Å", "energy_meV_per_magnetic_atom": -0.1}, {"order": "parallel spins", "energy_meV_per_magnetic_atom": 0}, {"order": "spins opposed in all of the Fe–V2 pairs at 3.14 Å, none of the V2–V2 pairs at 4.41 Å and none at 4.62 Å", "energy_meV_per_magnetic_atom": 0.1}]}, "ground_state": {"method": "r²SCAN+U", "program": "dft", "energy_above_hull_meV_per_atom": 62}, "notes_on_the_results": {"notes": ["By their coarse meshes of k-points, the list's energies can be several meV off.", "The magnetic order is undecided, since the lowest states are too close to rank with confidence. One of them has a net moment of 6.0 μB per formula unit, and the values are for another. Spins are parallel out to 3.14 Å, and opposed in all of the V2–V2 pairs at 4.41 Å and in all at 4.62 Å.", "This is the lowest state found from 13 collinear starts. The list's distances and energies, per magnetic atom, are from rougher runs with fewer k-points, on the structure relaxed from parallel spins. With the full k-points, and relaxed only where that promised a gain, this state lies 0.4 meV per magnetic atom below parallel spins. Relaxing this order promised next to no gain, so its structure is the one to which the parallel start relaxed. The gap depends on the order: in r²SCAN+U and on the same k-points, another state, with a net moment of 6.0 μB per formula unit, has a gap that is 0.12 eV narrower. The list leaves out further states, from +0.8 up. The atoms that count as magnetic here are all of the Fe and half of the V.", "The electrons with a U may settle in several states, and this is the lowest that a search found in this cell."]}}